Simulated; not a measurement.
{"formula": "Zr3TiSn2", "space_group": "Ibam", "property": "relaxed structure and formation energy", "method": {"name": "r²SCAN", "program": "dft", "known_error": "On alloys and other crystals with few anions or none in our tests, it missed measured formation enthalpies by 0.05 eV per atom and volumes by 1.5% on average. Its competing phases and elements may have used any of our builds. Put on one zero, their energies agreed within 0.13 meV per atom in nine of ten, but about one magnetic run in fifty ended in another state."}, "notes": ["The values with spin–orbit coupling rest on a further run, with no atom moved and the spins started along c. All the others leave it out.", "The hull is built from a list of measured and predicted phases of these elements, in the same method. Most of those were relaxed by a learned potential and then loosely by DFT, which in a few left the potential's cell as it was.", "In our tests the cohesive energies of 22 transition metals missed by 0.4 eV per atom on average, and a compound carries its elements' errors in proportion.", "The states at the Fermi level are averaged over about 0.1 eV.", "A label such as Zr1 counts that element's sites, in the structure's order.", "Our list of phases has no other structure of this formula, so none was compared.", "r²SCAN puts grey tin, the reference for Sn, about 0.1 eV per atom too far below white tin, the metal (against the real difference in Mehl et al., arXiv:2010.07168). So a metal's formation energy can be about 0.1 eV too high for each Sn atom, as our fit to measured intermetallics also finds, with a wide scatter. That changes its energy above the hull only where elemental Sn is a competing phase.", "r²SCAN can give a metal moments that are too large, or that the real one lacks, and can choose the wrong order."], "structure": {"cell": {"a": 5.78, "b": 15.899, "c": 5.771}, "sites": [["Zr", "4a", 0, 0, 0.25], ["Zr", "8j", 0.2429, 0.1791, 0], ["Ti", "4b", 0.5, 0, 0.25], ["Sn", "8j", 0.2393, 0.3651, 0]], "relaxed_in": "r²SCAN", "before_relaxation": {"source": "a calculated one from the Alexandria database", "space_group": "C2/c", "cell": {"a": 8.078, "b": 15.916, "c": 5.777, "beta": 134.32}, "sites": [["Zr", "4e", 0, 0.0007, 0.25], ["Zr", "8f", 0.2427, 0.1786, 0.239], ["Ti", "4e", 0, 0.5027, 0.25], ["Sn", "8f", 0.238, 0.365, 0.2414]]}}, "values": {"formation_energy_eV_per_atom": -0.526, "energy_above_hull_meV_per_atom": 34, "cohesive_energy_eV_per_atom": 5.24, "band_gap_eV": 0.0, "states_at_fermi_level_per_eV_per_atom": 0.58, "unenhanced_sommerfeld_coefficient_mJ_per_K2_per_mol_of_atoms": 1.38, "density_g_per_cm3": 7.0, "volume_Å3_per_atom": 22.09, "magnetic_order": "antiferromagnetic", "kind_of_order_is_decided_in_this_method": true, "net_moment_μB_per_formula_unit": 0.0, "formation_energy_with_spin_orbit_eV_per_atom": -0.528, "band_gap_with_spin_orbit_eV": 0.0, "states_at_fermi_level_with_spin_orbit_per_eV_per_atom": 0.58, "dimensions_of_bonding": 3, "is_polar": false, "nearest_neighbours_Å": {"Ti–Ti": 2.89, "Zr–Zr": 2.89, "Ti–Sn": 2.93, "Zr–Sn": 2.95}, "neighbours": {"Zr1": "6 Zr (2 at 2.89 and 4 at 3.49 Å), 2 Ti at 2.89 Å and 4 Sn at 2.99 Å [distorted cuboctahedron]", "Zr2": "5 Sn at 2.95 to 2.99 Å, 6 Zr (2 at 3.49 and 4 at 3.66 Å) and 2 Ti at 3.52 Å", "Ti": "2 Ti at 2.89 Å, 6 Zr (2 at 2.89 and 4 at 3.52 Å) and 4 Sn at 2.93 Å [distorted cuboctahedron]", "Sn": "2 Ti at 2.93 Å and 7 Zr at 2.95 to 2.99 Å"}, "shortest_distances_of_other_pairs_Å": {"Sn–Sn": 4.0}, "lowest_mixture_of_other_formulas": [{"formula": "Zr5Sn3", "space_group": "P6_3/mcm", "share_of_atoms": 0.667, "formation_energy_eV_per_atom": -0.633, "structure_is_from": "the Materials Project"}, {"formula": "ZrTi2Sn", "space_group": "Cmcm", "share_of_atoms": 0.333, "formation_energy_eV_per_atom": -0.413, "structure_is_by_analogy": true}], "energy_above_that_mixture_meV_per_atom": 34}, "notes_on_the_results": {"notes": ["DFT reaches this structure both by itself and after a learned potential has taken the relaxation's first steps. No distortion of lower symmetry was looked for, except any that an order of spins or orbitals brings, so the crystal may be unstable against one.", "The crystal's relaxation began in space group C2/c with 12 atoms in the primitive cell, and ended within 0.03 Å of the higher symmetry of space group Ibam.", "The formation energy is relative to ω-Zr (lower in r²SCAN than its usual form), ω-Ti (lower in r²SCAN than its usual form) and grey Sn."]}, "run_times": {"relaxation_and_ground_state": ["The learned potential PET-MAD, first guess at the structure, which DFT may not use (12 atoms): 12 s on 4 vCPUs (AMD EPYC).", "r²SCAN single point, 2 runs (12 atoms, 32 k-points, spin-polarised): 16 s each on 4 vCPUs (AMD EPYC).", "r²SCAN single point, 13 runs (light settings): from 8 s (12 atoms, 189 k-points) to 60 s (24 atoms, 120 k-points, spin-polarised) on 16 vCPUs (AMD EPYC), summing to 6.0 min.", "r²SCAN relaxation, 7 runs: from 15 s (12 atoms, 60 k-points, spin-polarised, 4 steps) to 3.1 min (24 atoms, 100 k-points, spin-polarised, 5 steps) on 16 vCPUs (AMD EPYC), summing to 9.2 min.", "r²SCAN single point with band energies (24 atoms, 180 k-points, bands at 256 k-points, spin-polarised): 3.3 min on 16 vCPUs (AMD EPYC).", "r²SCAN single point with density of states (24 atoms, 48 k-points, 384-point k-mesh for the density of states, spin-polarised): 90 s on 16 vCPUs (Intel Xeon).", "r²SCAN+SOC single point with density of states (24 atoms, 48 k-points, 384-point k-mesh for the density of states): 4.7 min on 16 vCPUs (AMD EPYC).", "Together these used 6.6 vCPU-hours."]}}